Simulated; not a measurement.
{"formula": "SrMg8Pd4", "space_group": "I4/mmm", "property": "electric field gradients and quadrupole couplings", "method": {"name": "r²SCAN", "program": "our DFT code", "known_error": "In our tests on 74 crystals, 83 quadrupole couplings of various elements lay typically 10% from the measured ones, and within 25% four times in five, though small ones can be far off."}, "notes": ["The gradients are for atoms at rest. Vzz is the tensor's principal value of largest size. A coupling is the size of eQVzz/h, for the isotope's tabulated quadrupole moment Q (Stone, IAEA, INDC(NDS)-0833, 2021). A site's number counts its element's sites in the structure's order.", "The gradient at Pd is what is left of large parts that cancel. In our repeats of gradients over 0.3 × 10²¹ V/m² that passed our other checks, our DFT code's and VASP's sizes differed by over a quarter at 3 of 36 sites of Pd and 12 of 55 of Pt."], "caution": "Some of these results are doubtful; see the notes after them.", "structure": {"cell": {"a": 9.484, "c": 5.678}, "sites": [["Sr", "2a", 0, 0, 0], ["Mg", "8i", 0.3387, 0, 0], ["Mg", "8j", 0.2747, 0.5, 0], ["Pd", "8f", 0.25, 0.25, 0.25]], "relaxed_in": "r²SCAN", "starting_structure": "a calculated one from the Alexandria database"}, "values": {"sites": {"Sr": {"Vzz_1e21_V_per_m2": 2.68, "asymmetry": 0.0, "isotope": "87Sr", "quadrupole_coupling_size_MHz": 19.8, "highest_NQR_line_MHz": 3.3}, "Mg1": {"Vzz_1e21_V_per_m2": -1.58, "asymmetry": 0.99, "isotope": "25Mg", "quadrupole_coupling_size_MHz": 7.58, "highest_NQR_line_MHz": 2.01}, "Mg2": {"Vzz_1e21_V_per_m2": -1.88, "asymmetry": 0.6, "Vzz_axis": "at right angles to c", "isotope": "25Mg", "quadrupole_coupling_size_MHz": 9.04, "highest_NQR_line_MHz": 2.55}, "Pd": {"Vzz_1e21_V_per_m2": -9.88, "asymmetry": 0.01, "isotope": "105Pd", "quadrupole_coupling_size_MHz": 158, "highest_NQR_line_MHz": 47.3}}}, "ground_state": {"method": "r²SCAN", "program": "our DFT code", "energy_above_hull_meV_per_atom": 39, "magnetic_order": "none"}, "notes_on_the_results": {"notes": ["At Sr and Pd, a coarser mesh of k-points may change the gradient by up to a quarter, or by 0.04 × 10²¹ V/m² where it is small.", "Where the asymmetry is near 1, Vzz's sign and axis say little."]}, "run_times": {"this_property": ["Our DFT code, r²SCAN single point with electric field gradients (13 atoms, 768 k-points): 10 s on 16 vCPUs (AMD EPYC).", "Our DFT code, r²SCAN single point with electric field gradients (13 atoms, 360 k-points): 19 s on 4 vCPUs (AMD EPYC).", "Together these used 3.9 vCPU-minutes."]}}